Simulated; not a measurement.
{"material": "amorphous Ge₇₃Ga₁₈Ta₉ oxide", "family": "optical oxide films and glasses", "design": {"base": "Ge", "second": "Ta", "second_percent": 9, "third": "Ga", "third_percent": 18, "fourth": null, "fourth_percent": 0}, "nominal_atomic_percent": {"Ga": 6.09, "Ge": 24.7, "O": 66.16, "Ta": 3.05}, "method": "One cell of this glass, which learned potentials quenched from the melt and DFT then relaxed. One cell's values scatter about the glass's. Springs kept the hot anions from pairing. So fast a quench leaves more disorder than a real glass has, and the composition may really crystallise or unmix. VASP then calculated the cells in r²SCAN+rVV10 at one k-point, without spin. A cell counts as relaxed if no force is over 0.15 eV/Å. A learned potential proposes how the ions follow a strain or a field, and directions in which it slides are pinned. That can leave one cell's modulus a fifth too high. The moduli are Voigt's averages, an upper bound. Neighbours are counted within 1.32 times the cation's usual distance to its three nearest anions, and their means are over the cations. The mean bond length averages each kind of bond's median. The formation energy is from the elements' crystals and molecules, whose runs had their own cutoff and k-meshes, with no correction. The electrons' responses are plain r²SCAN's. The spectrum is of independent electrons on a finer mesh, with the empty bands raised by HSE06's shift. Tauc's line is fitted where α is 30,000 to 200,000 per cm, and no gap is given where it ends well below the cells' lowest transitions. The index is at 633 nm, from ε∞ in a finite field, with that spectrum's dispersion.", "check_against_measurements": {"summary": "Against measurements on dense films and bulk glasses of oxides and oxynitrides, this method's mean error, and its root-mean-square error in a change, were: density 1% low and 5% (45 cases); Young's modulus 18% low and 21% (29 cases); index 1% high and 3% (34 cases); dielectric constant κ 3% low and 37% (76 cases); Tauc gap 13% low and 23% (31 cases, and 1 with no value). Over amorphous materials of all sorts, they were 1% high and 2% for 50 bond lengths, and 1% high and 13% for 53 coordination numbers. No formation energy or thermal conductivity was compared.", "properties": {"density": {"bar": "met", "least_change_taken_as_resolved": "12%"}, "Young's modulus": {"bar": "missed, with an error in a change of 21% (23% among films), against a bar of 11% and 64% for predicting no change", "least_change_taken_as_resolved": "26%"}, "refractive index": {"bar": "missed, with an error in a change of 4.1% among films, against a bar of 3.5% and 19% for predicting no change", "least_change_taken_as_resolved": "7%"}, "dielectric constant κ": {"bar": "missed, with an error in a change of 37% (45% among films), against a bar of 15% and 90% for predicting no change", "least_change_taken_as_resolved": "57%"}, "Tauc gap": {"bar": "missed, with an error in a change of 23%, against a bar of 9% and 39% for predicting no change", "least_change_taken_as_resolved": "26%"}, "mean bond length": {"bar": "missed, with an error in a change of 2.7% among films, against a bar of 2% and 22% for predicting no change", "least_change_taken_as_resolved": "4%"}, "mean coordination number": {"bar": "missed, with an error in a change of 13% (15% among films), against a bar of 10% and 69% for predicting no change", "least_change_taken_as_resolved": "17%"}}}, "atoms_in_the_cell": {"Ga": 7, "Ge": 25, "O": 68, "Ta": 3}, "density_g_per_cm3": 4.201, "youngs_modulus_gpa": 47.625, "mean_coordination": 4.171, "mean_bond_length_angstrom": 1.786, "formation_energy_ev_per_atom": -1.88, "static_dielectric_constant": 7.671, "refractive_index": 1.709, "tauc_gap_ev": 4.6, "bulk_modulus_gpa": 29.851, "shear_modulus_gpa": 19.295, "electronic_dielectric_constant": 2.852, "hse06_gap_between_levels_at_gamma_ev": 4.467, "failures": [], "structure_from_the_learned_potential": {"cubic_cell_side_angstrom": 11.757, "positions_angstrom": {"Ga": [[11.67, 11.286, 7.171], [0.171, 8.229, 8.059], [11.644, 4.194, 0.584], [5.053, 11.467, 7.736], [3.571, 1.69, 0.971], [0.188, 0.873, 1.172], [9.308, 2.923, 1.56]], "Ge": [[11.153, 11.297, 3.981], [7.505, 7.625, 9.419], [9.76, 8.176, 4.023], [4.613, 4.885, 4.966], [4.031, 11.459, 4.915], [2.555, 9.742, 7.22], [3.344, 6.926, 3.095], [4.573, 4.302, 1.964], [9.121, 2.017, 4.42], [0.275, 6.902, 2.272], [9.163, 5.243, 10.825], [0.031, 5.546, 8.914], [11.647, 8.795, 11.27], [4.576, 9.285, 9.794], [4.669, 9.62, 2.413], [2.614, 10.589, 0.157], [3.365, 6.394, 9.504], [9.512, 11.001, 11.701], [6.391, 2.194, 0.562], [9.103, 9.173, 6.959], [7.726, 9.805, 2.425], [5.878, 5.472, 7.605], [7.869, 3.244, 8.519], [7.379, 11.511, 5.329], [7.12, 0.579, 9.827]], "O": [[1.029, 3.521, 11.094], [3.355, 8.025, 10.088], [3.863, 5.111, 10.597], [3.774, 0.913, 7.684], [6.07, 8.412, 10.067], [1.473, 10.848, 8.0], [7.814, 1.489, 8.507], [3.897, 10.647, 10.686], [0.258, 11.572, 5.438], [9.626, 0.423, 3.861], [9.666, 4.56, 0.639], [8.122, 11.279, 10.724], [8.94, 10.688, 1.576], [1.077, 2.351, 6.507], [4.188, 9.759, 8.068], [3.152, 10.137, 5.627], [1.762, 7.609, 2.876], [4.021, 5.97, 1.777], [5.317, 4.164, 3.56], [5.893, 3.871, 0.87], [7.675, 1.466, 5.321], [8.478, 8.76, 8.524], [3.887, 3.744, 6.055], [1.766, 5.636, 9.326], [5.634, 11.413, 5.932], [8.719, 3.182, 3.242], [0.666, 5.327, 1.721], [10.799, 0.971, 7.873], [10.718, 9.607, 4.02], [3.311, 5.969, 4.555], [3.195, 3.248, 1.822], [1.826, 8.195, 7.277], [0.404, 11.62, 2.635], [5.899, 5.643, 5.875], [6.122, 11.095, 9.087], [7.205, 6.393, 8.237], [3.316, 9.514, 1.321], [2.749, 3.19, 8.455], [3.575, 2.227, 10.961], [11.181, 2.577, 1.469], [10.791, 9.593, 7.39], [8.341, 6.801, 10.744], [9.229, 3.501, 7.488], [0.338, 7.938, 9.853], [11.173, 6.606, 7.708], [5.256, 1.137, 1.366], [11.735, 3.909, 8.343], [4.421, 11.114, 3.288], [6.217, 1.836, 10.6], [6.272, 3.818, 8.04], [11.407, 7.892, 0.975], [2.166, 0.473, 0.751], [3.335, 1.244, 5.084], [1.044, 10.1, 11.446], [8.361, 10.706, 6.527], [10.751, 0.428, 11.647], [10.791, 6.862, 3.535], [10.092, 9.516, 10.98], [8.391, 8.267, 2.929], [4.368, 6.232, 8.083], [6.208, 9.592, 1.573], [8.26, 3.962, 10.086], [9.098, 8.0, 5.671], [10.875, 5.463, 10.429], [7.175, 10.602, 3.89], [8.076, 1.866, 0.796], [4.485, 8.224, 3.43], [10.46, 2.649, 5.324]], "Ta": [[2.68, 3.622, 10.241], [10.966, 2.662, 7.148], [2.916, 2.292, 6.722]]}}, "structure_relaxed_by_dft": {"cubic_cell_side_angstrom": 11.586, "positions_angstrom": {"Ga": [[11.493, 11.079, 7.06], [0.188, 8.014, 7.824], [11.506, 4.183, 0.516], [5.096, 11.232, 7.503], [3.581, 1.619, 0.848], [0.173, 0.926, 1.11], [9.211, 2.989, 1.7]], "Ge": [[10.781, 11.109, 3.938], [7.398, 7.483, 9.27], [9.47, 7.92, 3.968], [4.529, 4.811, 4.823], [4.002, 11.381, 4.771], [2.557, 9.545, 7.028], [3.309, 6.964, 3.048], [4.559, 4.424, 1.71], [8.898, 2.181, 4.55], [0.273, 6.842, 2.224], [9.012, 5.154, 10.757], [0.114, 5.44, 8.903], [11.422, 8.637, 11.035], [4.574, 9.224, 9.627], [4.62, 9.553, 2.317], [2.535, 10.411, 0.127], [3.425, 6.294, 9.439], [9.393, 10.863, 11.534], [6.416, 2.267, 0.626], [8.919, 8.999, 6.788], [7.619, 9.608, 2.301], [5.806, 5.336, 7.443], [7.725, 3.109, 8.443], [7.428, 11.415, 5.076], [6.948, 0.498, 9.774]], "O": [[1.058, 3.284, 10.979], [3.314, 7.961, 9.926], [4.006, 5.014, 10.508], [3.818, 0.876, 7.607], [5.962, 8.193, 9.972], [1.467, 10.603, 7.881], [7.663, 1.337, 8.416], [3.835, 10.559, 10.526], [0.179, 11.418, 5.313], [9.209, 0.439, 4.055], [9.482, 4.604, 0.785], [7.826, 11.067, 10.828], [8.978, 10.439, 1.616], [1.102, 2.221, 6.542], [4.187, 9.55, 7.854], [3.086, 10.052, 5.443], [1.706, 7.624, 2.868], [4.036, 6.102, 1.676], [5.004, 3.985, 3.371], [6.04, 3.997, 0.831], [7.426, 1.582, 5.357], [8.258, 8.688, 8.365], [3.838, 3.788, 6.039], [1.815, 5.515, 9.4], [5.609, 11.246, 5.718], [8.552, 3.341, 3.347], [0.781, 5.321, 1.612], [10.601, 0.883, 7.851], [10.205, 9.479, 4.168], [3.254, 5.946, 4.463], [3.223, 3.436, 1.117], [1.833, 7.985, 7.031], [0.078, 11.363, 2.502], [5.889, 5.506, 5.699], [5.965, 10.818, 9.023], [7.17, 6.186, 8.132], [3.258, 9.294, 1.246], [2.791, 3.217, 8.431], [3.55, 1.873, 10.602], [11.055, 2.617, 1.544], [10.621, 9.37, 7.212], [8.293, 6.739, 10.604], [9.047, 3.372, 7.357], [0.289, 7.714, 9.652], [11.042, 6.349, 7.586], [5.241, 1.292, 1.483], [11.556, 3.77, 8.396], [4.244, 11.077, 3.092], [6.182, 1.872, 10.506], [6.136, 3.676, 7.935], [11.142, 7.828, 0.965], [2.113, 0.446, 0.846], [3.34, 1.352, 5.0], [0.968, 9.967, 11.201], [8.217, 10.55, 6.38], [10.564, 0.527, 11.379], [10.637, 6.718, 3.501], [9.906, 9.415, 10.684], [8.149, 8.009, 2.812], [4.333, 6.154, 7.944], [6.117, 9.499, 1.389], [8.188, 3.823, 10.005], [8.815, 7.703, 5.613], [10.773, 5.296, 10.43], [6.98, 10.428, 3.721], [8.055, 1.825, 0.956], [4.481, 8.223, 3.433], [10.409, 2.612, 5.276]], "Ta": [[2.773, 3.496, 10.271], [10.84, 2.574, 7.144], [2.947, 2.286, 6.73]]}}, "run_times": ["melt and quench on the learned potential PET-MAD-S 1.6 (with VASP's single points, to correct its pressure), 6 runs (98 to 103 atoms): 9,445 to 12,781 s each on 4 vCPUs (AMD EPYC, Intel Xeon).", "r²SCAN+rVV10 relaxation in VASP, 6 runs (98 to 103 atoms): 656 to 3,853 s each on 16 vCPUs (AMD EPYC, Intel Xeon).", "r²SCAN response to a field in VASP, 4 runs (98 to 103 atoms): 1,637 to 4,235 s each on 16 vCPUs (AMD EPYC, Intel Xeon).", "r²SCAN+rVV10 force constants in VASP, 4 runs (98 to 103 atoms): 1,333 to 1,620 s each on 16 vCPUs (AMD EPYC, Intel Xeon).", "r²SCAN+rVV10 elastic constants in VASP, 6 runs (98 to 103 atoms): 1,656 to 2,595 s each on 16 vCPUs (AMD EPYC, Intel Xeon).", "HSE06 levels in VASP, 4 runs (98 to 103 atoms): 287 to 586 s each on 16 vCPUs (AMD EPYC, Intel Xeon).", "r²SCAN optical spectrum in VASP, 4 runs (98 to 103 atoms): 843 to 1,729 s each on 16 vCPUs (AMD EPYC, Intel Xeon).", "r²SCAN response to a field in VASP (again, by damped steps, as the Born charges had missed their sum rule), 2 runs (98 atoms): 2,666 to 4,863 s each on 16 vCPUs (AMD EPYC, Intel Xeon)."]}